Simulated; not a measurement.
{"formula": "RbKBeBr4", "space_group": "P2_1/m", "property": "refractive index and optical absorption", "method": {"name": "r²SCAN+rVV10 by independent particles, moved to HSE06's gap, without excitons, local fields, phonons or spin–orbit coupling", "program": "dft", "known_error": "In our tests on 54 crystals with direct gaps over 1.2 eV, it missed the refractive index measured below the gap by 3% on average, while Abbe numbers were about a quarter too high, and absorption near the edge was often only half the measured."}, "notes": ["The onsets rest on HSE06's gap, which is too narrow in such halides, and leave out excitons, which lower a real edge and so take back part of that error. In our tests on five, that gap lay from 1.5 eV under the measured edge of absorption to 0.3 above it.", "The remaining notes are on the crystal's structure and ground state.", "The gap of a halide in r²SCAN+rVV10 is typically 25 to 35% too narrow, by our tests."], "caution": "Some of these results are doubtful; see the notes after them.", "values": {"refractive_index_at_long_wavelengths": 1.71, "electronic_permittivity": 2.94, "refractive_index_at_589_nm": 1.74, "birefringence_at_long_wavelengths": 0.005, "birefringence_at_589_nm": 0.005, "abbe_number": 41, "onset_of_direct_absorption_at_1_per_μm_eV": 6.01, "onset_above_band_gap_eV": 0.21, "onset_of_direct_absorption_at_10_per_μm_eV": 6.83, "direct_absorption_at_589_nm_per_μm": 0, "efficiency_of_an_ideal_solar_cell_0.5_μm_thick_by_direct_absorption_percent": 0.0}, "structure": {"cell": {"a": 6.66, "b": 7.175, "c": 9.542, "beta": 110.44}, "sites": [["Rb", "2e", 0.1662, 0.25, 0.4024], ["K", "2e", 0.3051, 0.25, 0.9695], ["Be", "2e", 0.6777, 0.25, 0.7815], ["Br", "2e", 0.8459, 0.25, 0.0278], ["Br", "2e", 0.9023, 0.25, 0.6608], ["Br", "4f", 0.474, 0.0033, 0.7235]], "relaxed_in": "r²SCAN+rVV10", "starting_structure": "a calculated one from the Alexandria database"}, "ground_state": {"method": "r²SCAN+rVV10", "program": "dft", "energy_above_hull_meV_per_atom": 0, "magnetic_order": "none"}, "notes_on_the_results": {"notes": ["Every transition is moved up by 0.56 eV, which makes the least direct gap 5.80 eV, as in HSE06. That is also its band gap.", "The transition across r²SCAN+rVV10's least direct gap, at Γ, is allowed: its Kane energy 2|p|²/m is 1.69 eV, as a mean over polarisations.", "Some polarisation reaches 1 per μm at 5.84 eV, and at 6.16 eV all of them do, a spread of 0.32 eV. The first polarisation lies along b and the last at 14° from c, 90° apart.", "Up to 13 eV, the mean ε₂, smoothed by 0.1 eV, has peaks of 4.8 at 8.4 eV and 5.3 at 9.6 eV.", "Spin–orbit coupling, which is left out, narrows the band gap by 0.07 eV, and may move the onsets by as much."]}, "run_times": {"this_property": ["HSE06 single point with band energies (14 atoms, 18 k-points, bands at 6 k-points): 12 s on 16 vCPUs (AMD EPYC).", "r²SCAN+rVV10 single point with independent-particle optics (14 atoms, 54 k-points, 123 bands, k·p interpolation between the k-points): 64 s on 4 vCPUs (AMD EPYC).", "r²SCAN+rVV10 single point with independent-particle optics (14 atoms, 54 k-points, 1 k-point for the optics, 41 empty bands): 29 s on 4 vCPUs (AMD EPYC).", "Together these used 9.4 vCPU-minutes."]}}